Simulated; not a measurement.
{"formula": "ScZrAuIn", "space_group": "P4mm", "property": "relaxed structure and formation energy", "method": {"name": "r²SCAN", "program": "our DFT code", "known_error": "On alloys and other crystals with few anions or none in our tests, it missed measured formation enthalpies by 0.05 eV per atom and volumes by 1.5% on average. Its competing phases and elements may have used any of our builds. Put on one zero, their energies agreed within 0.13 meV per atom in nine of ten, but about one magnetic run in fifty ended in another state."}, "notes": ["A learned potential took the relaxation's first steps, and DFT finished it. No distortion of lower symmetry was looked for, except any that an order of spins or orbitals brings, so the crystal may be unstable against one.", "The values with spin–orbit coupling rest on a further run, with no atom moved. All the others leave it out. In our tests on six compounds, our DFT code and VASP differed by 0.01 eV per atom on average in the coupling's effect on the formation energy.", "The hull is built from a list of measured and predicted phases of these elements, in the same method. Most of those were relaxed by a learned potential and then loosely by DFT, which in a few left the potential's cell as it was.", "In our tests the cohesive energies of 22 transition metals missed by 0.4 eV per atom on average, and a compound carries its elements' errors in proportion.", "The states at the Fermi level are averaged over about 0.1 eV.", "Our list of phases has no other structure of this formula, so none was compared."], "values": {"formation_energy_eV_per_atom": -0.577, "energy_above_hull_meV_per_atom": 71, "cohesive_energy_eV_per_atom": 4.46, "band_gap_eV": 0.0, "states_at_fermi_level_per_eV_per_atom": 0.77, "unenhanced_sommerfeld_coefficient_mJ_per_K2_per_mol_of_atoms": 1.8, "density_g_per_cm3": 8.96, "volume_Å3_per_atom": 20.76, "magnetic_order": "none", "formation_energy_with_spin_orbit_eV_per_atom": -0.598, "band_gap_with_spin_orbit_eV": 0.0, "states_at_fermi_level_with_spin_orbit_per_eV_per_atom": 0.74, "dimensions_of_bonding": 3, "is_polar": true, "nearest_neighbours_Å": {"Sc–Au": 2.9, "Zr–Au": 2.99, "Zr–In": 3.13}, "neighbours": {"Sc": "4 Au at 2.90 Å, 4 In at 3.15 Å and 4 Sc at 3.19 Å [cuboctahedron]", "Zr": "4 Au at 2.99 Å, 4 In at 3.13 Å and 4 Zr at 3.19 Å [cuboctahedron]", "Au": "4 Sc at 2.90 Å, 4 Zr at 2.99 Å and 4 Au at 3.19 Å [cuboctahedron]", "In": "4 Zr at 3.13 Å, 4 Sc at 3.15 Å and 4 In at 3.19 Å [cuboctahedron]"}, "shortest_distances_of_other_pairs_Å": {"Sc–Zr": 3.8}, "lowest_mixture_of_other_formulas": [{"formula": "Sc2Au2In", "space_group": "P4_2/mnm", "share_of_atoms": 0.5, "formation_energy_eV_per_atom": -0.825, "structure_is_from": "the Materials Project"}, {"formula": "Zr5In3", "space_group": "I4/mcm", "share_of_atoms": 0.4, "formation_energy_eV_per_atom": -0.375, "structure_is_by_analogy": true}, {"formula": "ScAu", "space_group": "Cmcm", "share_of_atoms": 0.1, "formation_energy_eV_per_atom": -0.86, "structure_is_by_analogy": true}], "energy_above_that_mixture_meV_per_atom": 71}, "structure": {"cell": {"a": 3.186, "c": 8.181}, "sites": [["Sc", "1a", 0, 0, 0], ["Zr", "1a", 0, 0, 0.4648], ["Au", "1b", 0.5, 0.5, 0.2238], ["In", "1b", 0.5, 0.5, 0.7306]], "relaxed_in": "r²SCAN", "before_relaxation": {"source": "a calculated one from the Alexandria database", "space_group": "P4mm", "cell": {"a": 3.208, "c": 8.165}, "sites": [["Sc", "1a", 0, 0, 0], ["Zr", "1a", 0, 0, 0.4705], ["Au", "1b", 0.5, 0.5, 0.2269], ["In", "1b", 0.5, 0.5, 0.7343]]}}, "notes_on_the_results": {"notes": ["The formation energy is relative to hcp Sc (ferromagnetic in r²SCAN, unlike the real metal; the moments lower that metal by about 40 meV per Sc atom), ω-Zr (lower in r²SCAN than its usual form), fcc Au and tetragonal In.", "The ScAu in the mixture lies 5 meV per atom below a measured form, which is in space group Pm-3m (COD 1510291).", "No lower state came from starting with parallel or opposed spins."]}, "run_times": {"relaxation_and_ground_state": ["The learned potential PET-MAD, first guess at the structure, which DFT may not use (4 atoms): 11 s on 4 vCPUs (Intel Xeon).", "Our DFT code, r²SCAN single point, 11 runs: from 10 s (4 atoms, 512 k-points, light settings) to 46 s (8 atoms, 256 k-points, spin-polarised, light settings) on 4 vCPUs (Intel Xeon), summing to 3.9 min.", "Our DFT code, r²SCAN relaxation (4 atoms, 432 k-points, 7 steps): 22 s on 4 vCPUs (Intel Xeon).", "Our DFT code, r²SCAN relaxation (4 atoms, 2,560 k-points, 6 steps): 23 s on 16 vCPUs (Intel Xeon).", "Our DFT code, r²SCAN single point with band energies (4 atoms, 576 k-points, bands at 247 k-points): 28 s on 4 vCPUs (Intel Xeon).", "Our DFT code, r²SCAN single point with density of states (4 atoms, 2,000 k-points): 40 s on 4 vCPUs (Intel Xeon).", "Our DFT code, r²SCAN+SOC single point with density of states (4 atoms, 2,000 k-points): 37 s on 16 vCPUs (Intel Xeon).", "Together these used 38 vCPU-minutes."]}}